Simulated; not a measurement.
{"material": "amorphous Ta₅₉Hf₂₉Al₁₂ oxide", "family": "amorphous high-κ oxides", "design": {"base": "Ta", "second": "Al", "second_percent": 12, "third": "Hf", "third_percent": 29, "fourth": null, "fourth_percent": 0, "nitrogen": 0}, "nominal_atomic_percent": {"Al": 3.71, "Hf": 8.96, "O": 69.09, "Ta": 18.24}, "method": "One cell of this glass, which learned potentials quenched from the melt and DFT then relaxed. One cell's values scatter about the glass's. Springs kept the hot anions from pairing. So fast a quench leaves more disorder than a real glass has, and the composition may really crystallise or unmix. VASP then calculated the cells in r²SCAN+rVV10 at one k-point, without spin. A cell counts as relaxed if no force is over 0.15 eV/Å. A learned potential proposes how the ions follow a strain or a field, and directions in which it slides are pinned. That can leave one cell's modulus a fifth too high. The moduli are Voigt's averages, an upper bound. Neighbours are counted within 1.32 times the cation's usual distance to its three nearest anions, and their means are over the cations. The mean bond length averages each kind of bond's median. The formation energy is from the elements' crystals and molecules, whose runs had their own cutoff and k-meshes, with no correction. The electrons' responses are plain r²SCAN's. The spectrum is of independent electrons on a finer mesh, with the empty bands raised by HSE06's shift. Tauc's line is fitted where α is 30,000 to 200,000 per cm, and no gap is given where it ends well below the cells' lowest transitions. The index is at 633 nm, from ε∞ in a finite field, with that spectrum's dispersion.", "check_against_measurements": {"summary": "Against measurements on dense films and bulk glasses of oxides and oxynitrides, this method's mean error, and its root-mean-square error in a change, were: density 1% low and 5% (45 cases); Young's modulus 18% low and 21% (29 cases); index 1% high and 3% (34 cases); dielectric constant κ 3% low and 37% (76 cases); Tauc gap 13% low and 23% (31 cases, and 1 with no value). Over amorphous materials of all sorts, they were 1% high and 2% for 50 bond lengths, and 1% high and 13% for 53 coordination numbers. No formation energy or thermal conductivity was compared.", "properties": {"density": {"bar": "met", "least_change_taken_as_resolved": "12%"}, "Young's modulus": {"bar": "missed, with an error in a change of 21% (23% among films), against a bar of 11% and 64% for predicting no change", "least_change_taken_as_resolved": "26%"}, "refractive index": {"bar": "missed, with an error in a change of 4.1% among films, against a bar of 3.5% and 19% for predicting no change", "least_change_taken_as_resolved": "7%"}, "dielectric constant κ": {"bar": "missed, with an error in a change of 37% (45% among films), against a bar of 15% and 90% for predicting no change", "least_change_taken_as_resolved": "57%"}, "Tauc gap": {"bar": "missed, with an error in a change of 23%, against a bar of 9% and 39% for predicting no change", "least_change_taken_as_resolved": "26%"}, "mean bond length": {"bar": "missed, with an error in a change of 2.7% among films, against a bar of 2% and 22% for predicting no change", "least_change_taken_as_resolved": "4%"}, "mean coordination number": {"bar": "missed, with an error in a change of 13% (15% among films), against a bar of 10% and 69% for predicting no change", "least_change_taken_as_resolved": "17%"}}}, "atoms_in_the_cell": {"Al": 4, "Hf": 9, "O": 69, "Ta": 18}, "density_g_per_cm3": 7.747, "youngs_modulus_gpa": 111.74, "mean_coordination": 5.742, "mean_bond_length_angstrom": 2.004, "formation_energy_ev_per_atom": -3.228, "static_dielectric_constant": 16.319, "refractive_index": 2.058, "tauc_gap_ev": 4.833, "bulk_modulus_gpa": 88.624, "shear_modulus_gpa": 43.315, "electronic_dielectric_constant": 4.086, "hse06_gap_between_levels_at_gamma_ev": 4.687, "failures": [], "structure_from_the_learned_potential": {"cubic_cell_side_angstrom": 10.995, "positions_angstrom": {"Al": [[7.553, 0.686, 2.033], [9.348, 5.841, 8.945], [4.755, 2.848, 6.304], [1.667, 9.576, 7.672]], "Hf": [[1.271, 10.422, 3.419], [2.025, 6.663, 8.977], [5.773, 3.646, 1.961], [2.053, 6.953, 5.245], [8.917, 3.589, 0.202], [5.145, 10.61, 7.339], [8.678, 9.438, 4.225], [1.529, 9.793, 0.076], [6.738, 8.744, 1.51]], "O": [[5.81, 1.72, 5.386], [6.789, 6.745, 1.27], [3.088, 10.289, 6.877], [7.254, 10.815, 3.6], [7.638, 2.972, 9.793], [0.78, 6.856, 3.573], [1.371, 2.598, 7.588], [3.332, 10.849, 3.357], [9.36, 1.562, 3.652], [2.386, 3.936, 1.732], [3.595, 7.03, 10.32], [7.712, 4.367, 1.667], [2.033, 4.854, 9.774], [0.923, 8.345, 6.608], [10.621, 3.535, 1.512], [1.774, 8.799, 9.27], [6.218, 8.351, 10.496], [0.392, 0.042, 1.625], [10.594, 3.363, 9.966], [10.748, 3.537, 5.23], [9.413, 6.878, 2.107], [9.339, 4.636, 3.595], [2.388, 5.101, 4.429], [3.056, 2.596, 5.408], [4.853, 4.556, 5.697], [0.179, 0.194, 10.18], [6.976, 2.144, 2.919], [4.18, 7.242, 4.754], [7.754, 5.771, 4.926], [1.213, 2.262, 3.355], [4.959, 4.921, 0.671], [3.176, 10.848, 0.348], [2.602, 6.45, 7.153], [10.934, 6.601, 8.608], [1.166, 0.251, 7.978], [4.822, 8.733, 8.106], [5.923, 3.448, 7.599], [8.491, 0.0, 5.744], [8.951, 5.386, 10.514], [8.805, 1.358, 0.921], [10.538, 9.397, 3.646], [5.309, 9.88, 5.391], [10.062, 9.64, 7.744], [8.525, 7.302, 8.295], [1.233, 0.434, 5.192], [6.26, 6.987, 6.652], [6.246, 10.836, 1.08], [8.879, 8.227, 5.76], [10.589, 8.847, 0.41], [5.974, 5.395, 3.294], [10.486, 6.152, 6.014], [2.323, 8.837, 4.432], [0.8, 6.021, 0.764], [8.866, 4.602, 7.65], [5.217, 0.213, 9.327], [7.138, 9.612, 7.763], [7.463, 7.946, 3.385], [8.482, 9.886, 1.739], [5.16, 2.314, 0.541], [4.445, 3.112, 3.285], [4.997, 8.769, 2.444], [9.593, 1.583, 8.211], [4.092, 1.472, 7.29], [6.07, 6.09, 9.166], [7.09, 1.092, 7.646], [8.181, 2.978, 5.831], [8.63, 10.54, 9.877], [1.719, 8.761, 1.791], [1.773, 2.304, 10.436]], "Ta": [[10.077, 7.829, 7.099], [4.854, 0.579, 0.05], [2.701, 3.483, 3.663], [5.641, 6.043, 5.111], [9.761, 10.653, 0.479], [10.457, 2.979, 3.392], [5.307, 6.508, 10.794], [7.503, 1.433, 4.774], [0.478, 1.848, 9.071], [1.272, 4.008, 0.244], [4.167, 9.335, 4.035], [7.601, 2.925, 7.946], [2.263, 1.175, 6.565], [9.32, 4.729, 5.65], [7.915, 5.998, 2.834], [6.438, 7.852, 8.31], [8.648, 10.873, 8.01], [0.267, 7.374, 1.894]]}}, "structure_relaxed_by_dft": {"cubic_cell_side_angstrom": 10.92, "positions_angstrom": {"Al": [[7.571, 0.695, 2.158], [9.323, 5.727, 8.902], [4.662, 2.855, 6.297], [1.387, 9.559, 7.632]], "Hf": [[1.296, 10.446, 3.365], [2.062, 6.69, 8.942], [5.713, 3.593, 2.029], [2.118, 6.944, 5.239], [8.797, 3.558, 0.165], [5.018, 10.489, 7.338], [8.705, 9.357, 4.126], [1.534, 9.827, 0.066], [6.731, 8.698, 1.533]], "O": [[5.622, 1.771, 5.269], [6.732, 6.681, 1.296], [2.954, 10.206, 6.965], [7.132, 10.68, 3.682], [7.579, 2.83, 9.684], [0.878, 6.813, 3.535], [1.354, 2.672, 7.555], [3.344, 10.831, 3.256], [9.231, 1.323, 3.559], [2.217, 4.03, 1.819], [3.55, 7.124, 10.37], [7.632, 4.297, 1.647], [2.15, 4.884, 9.754], [0.926, 8.248, 6.503], [10.492, 3.445, 1.444], [1.649, 8.777, 9.211], [6.265, 8.287, 10.425], [0.406, 0.084, 1.576], [10.483, 3.556, 9.801], [10.723, 3.395, 5.076], [9.358, 6.864, 2.161], [9.271, 4.494, 3.525], [2.367, 5.064, 4.507], [2.975, 2.587, 5.423], [4.8, 4.567, 5.72], [0.137, 0.294, 10.116], [6.906, 2.127, 3.017], [4.198, 7.235, 4.712], [7.76, 5.704, 4.896], [1.182, 2.085, 3.271], [4.838, 4.887, 0.749], [3.243, 10.808, 0.154], [2.682, 6.46, 7.138], [10.901, 6.476, 8.538], [1.052, 0.348, 7.953], [4.783, 8.639, 8.126], [5.899, 3.376, 7.546], [8.629, 10.785, 5.704], [8.718, 5.377, 10.437], [8.693, 1.368, 0.901], [10.568, 9.219, 3.486], [5.229, 9.873, 5.396], [10.135, 9.519, 7.691], [8.502, 7.209, 8.228], [1.186, 0.389, 5.2], [6.265, 6.937, 6.656], [6.256, 10.773, 1.143], [8.889, 8.115, 5.65], [10.493, 8.827, 0.409], [5.947, 5.318, 3.315], [10.494, 6.028, 5.94], [2.346, 8.843, 4.392], [0.701, 6.068, 0.702], [8.819, 4.523, 7.566], [5.482, 0.307, 9.218], [7.099, 9.54, 7.706], [7.38, 7.885, 3.399], [8.47, 9.864, 1.843], [5.181, 2.324, 0.538], [4.302, 3.093, 3.27], [4.949, 8.68, 2.363], [9.459, 1.58, 8.121], [4.042, 1.452, 7.29], [5.932, 6.03, 9.15], [7.116, 1.06, 7.19], [8.145, 2.94, 5.714], [8.582, 10.432, 9.741], [1.767, 8.771, 1.748], [1.679, 2.373, 10.411]], "Ta": [[10.034, 7.663, 7.008], [4.954, 0.597, 0.0], [2.575, 3.456, 3.686], [5.64, 6.024, 5.121], [9.653, 10.593, 0.41], [10.326, 2.771, 3.27], [5.229, 6.462, 10.812], [7.343, 1.31, 4.911], [0.433, 1.952, 9.023], [1.222, 4.128, 0.251], [4.165, 9.308, 3.965], [7.602, 2.877, 7.839], [2.214, 1.168, 6.568], [9.315, 4.615, 5.548], [7.871, 5.916, 2.819], [6.425, 7.784, 8.351], [8.641, 10.729, 7.816], [0.279, 7.435, 1.932]]}}, "run_times": ["melt and quench on the learned potential PET-MAD-S 1.6 (with VASP's single points, to correct its pressure), 6 runs (100 to 101 atoms): 3,345 to 10,514 s each on 4 vCPUs (AMD EPYC, Intel Xeon).", "r²SCAN+rVV10 relaxation in VASP, 6 runs (100 to 101 atoms): 469 to 3,301 s each on 16 vCPUs (AMD EPYC, Intel Xeon).", "r²SCAN response to a field in VASP, 4 runs (100 to 101 atoms): 1,968 to 2,494 s each on 16 vCPUs (AMD EPYC).", "r²SCAN+rVV10 force constants in VASP, 4 runs (100 to 101 atoms): 452 to 869 s each on 16 vCPUs (AMD EPYC, Intel Xeon).", "r²SCAN+rVV10 elastic constants in VASP, 6 runs (100 to 101 atoms): 797 to 1,522 s each on 16 vCPUs (AMD EPYC, Intel Xeon).", "HSE06 levels in VASP, 4 runs (100 to 101 atoms): 258 to 340 s each on 16 vCPUs (AMD EPYC, Intel Xeon).", "r²SCAN optical spectrum in VASP, 4 runs (100 to 101 atoms): 563 to 813 s each on 16 vCPUs (AMD EPYC, Intel Xeon)."]}